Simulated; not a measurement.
{"formula": "Cd2Sn2AsP3", "space_group": "C2", "property": "point defect", "of": {"defect": "Li on Cd's site"}, "method": {"name": "DD-RSH-CAM supercell at one k-point, with the atoms held where r²SCAN+rVV10 left them after a search in PBEsol, and corrected for its size", "program": "VASP 6.6.1, with our DFT code for the band gap and the permittivities, and pydefect 0.10.1 for the correction", "known_error": "Four deep acceptors' levels were 0.4 to 1.2 eV deeper than measured."}, "notes": ["Charges from +1 to −1 were calculated, in a supercell of 48 atoms whose images lie 11.1 Å apart. There, at one mean-value k-point, away from Γ, VASP relaxed ten defect structures with PBEsol, and then, with r²SCAN+rVV10, the best at each charge that the defect held. A relaxation stops, often at its first step in the second functional, once it is predicted to gain under 4 meV more in the first or 8 meV in the second, and that gain is counted. One that runs out of steps may have up to 50 meV left. The size correction (after Kumagai and Oba) uses a static permittivity of 13.9 to 14.3 by axis.", "Only the nearest neighbours are listed, so longer bonds may be left out.", "A shallow level's depth isn't the hybrid's own, since the model takes its mass and permittivity from the study in r²SCAN."], "caution": "Some of these results are doubtful; see the notes after them.", "structure": {"cell": {"a": 13.079, "b": 5.939, "c": 5.977, "beta": 116.97}, "sites": [["Cd", "4c", 0.1297, 0, 0.8697], ["Sn", "4c", 0.1256, 0.511, 0.3785], ["As", "2a", 0, 0.2561, 0], ["P", "2b", 0, 0.751, 0.5], ["P", "4c", 0.2505, 0.2596, 0.7409]], "relaxed_in": "r²SCAN+rVV10", "starting_structure": "a calculated one from the Open Quantum Materials Database"}, "values": {"host_band_gap_eV": 1.0, "stable_charges": [0, -1], "transition_levels": [{"charges": "0/-1", "above_valence_band_eV": 0.02, "below_conduction_band_eV": 0.98, "kind": "shallow acceptor"}]}, "ground_state": {"method": "r²SCAN+rVV10", "program": "our DFT code", "energy_above_hull_meV_per_atom": 2, "magnetic_order": "none"}, "notes_on_the_results": {"notes": ["VASP then ran DD-RSH-CAM on two of the defect's structures and on the perfect cell, with the atoms held. Those are the states that were stable in r²SCAN or might become so, and the hybrid hasn't tested any other charge. The valence-band top is the perfect cell's highest level, moved by r²SCAN's step from its k-point to the true top, and the gap of 1.0 eV is DD-RSH-CAM's by our DFT code. These values leave out spin–orbit coupling, which narrows the ground state's gap by 0.02 eV. DD-RSH-CAM's share of exact exchange falls from 100% at short range to 9% at long range, which is the inverse of the crystal's electronic permittivity, and is half way between at 0.4 Å.", "As the Fermi level rises through the gap, the defect's charge goes from 0 to −1. (0/−1) is shallow: no deeper state of its hole was found, and a hydrogen-like model with a calculated band mass of 0.35 free-electron masses binds it by roughly 0.024 eV. No positive state was found to be stable in the gap.", "Counting from the valence-band top, the study from r²SCAN+rVV10's energies, in HSE06's gap of 1.0 eV, has (0/−1) shallow, about 0.024 eV from the valence-band top by a hydrogen-like model.", "At a charge of −1, it has 3 P at 2.46 Å and 1 As at 2.52 Å, where Cd had 3 P at 2.56 Å and 1 As at 2.64 Å.", "In DD-RSH-CAM some of the charge is in a band at a charge of 0, so that state is left out.", "These further numbers aren't settled. A state at a charge of 0 isn't counted, since some of the charge is in a band. If it is counted, then by DD-RSH-CAM's own states, at 0 and −1, (0/−1) lies 0.08 eV above the valence-band top. The energy of so spread a hole depends on the cell. At its one k-point, the perfect crystal's highest filled level lies 0.21 eV below the valence-band top, and the hole gains up to 0.15 eV by exchange with itself.", "The remaining notes are on the crystal's structure and ground state.", "At its size, the gap in r²SCAN+rVV10 is typically 20 to 40% too narrow, by our tests, and can be under half the real one."]}, "run_times": {"this_property": ["Our DFT code, r²SCAN DFPT permittivity and Born charges with their ground state (8 atoms, 200 k-points, further k-points of its own for the field's response): 2.1 min on 16 vCPUs (AMD EPYC).", "Our DFT code, RPA@r²SCAN dielectric matrix at one q-point with its ground state (8 atoms, 4 k-points, 863 empty bands, 150 eV screening cutoff): 13 s on 16 vCPUs (AMD EPYC).", "Our DFT code, DD-RSH-CAM single point (8 atoms, 75 k-points): 55 s on 16 vCPUs (AMD EPYC).", "Our DFT code, r²SCAN single point, 2 runs (8 atoms): 12 s (48 k-points) and 27 s (200 k-points) on 4 vCPUs.", "Our DFT code, r²SCAN single point with band energies, 2 runs (8 atoms, 128 k-points): 17 s (bands at 5 k-points) and 34 s (bands at 194 k-points) on 4 vCPUs (Intel Xeon 6975P-C).", "Our DFT code, HSE06 single point (8 atoms, 75 k-points): 68 s on 16 vCPUs (AMD EPYC).", "Our DFT code, r²SCAN single point with band energies (8 atoms, 5×5×5 k-mesh, bands at 4 k-points): 10 s on 4 vCPUs (Intel Xeon 6975P-C).", "Our DFT code, r²SCAN DFPT Γ-point phonons, permittivity and Born charges with their ground state (8 atoms, 200 k-points, further k-points of its own for the field's response): 20 min on 4 vCPUs (Intel Xeon Platinum 8259CL).", "pydefect, finite-size charge corrections, 10 runs: 2 to 5 s each on 4 vCPUs, summing to 39 s.", "Its runs, timed or not, include those on the perfect crystal, and the semilocal search for the defect's structures."]}}